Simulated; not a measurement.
{"material": "W(110) on Sr-ended SrVO₃(001) (cubic perovskite structure)", "family": "metal films on metallic oxides", "design": {"metal": "W(110)", "substrate": "SrVO3(001):Sr"}, "interface": "W(110) on Sr-ended SrVO₃(001) (cubic perovskite structure)", "metal_structure": "bcc", "model": "A clean film on a clean face, at 0 K. It is strained to a common cell with at least six of its atoms to a layer, and never to a smaller one or a multiple of that, even where the two lattices match, so it usually meets the face at many different sites. The work of adhesion is the work to part them, or twice the metal's surface energy if that is less. The contact angle follows from it by the Young–Dupré equation.", "method": "r²SCAN+rVV10 with PAW at 450 eV, in the DFT code. The learned potential PET-MAD searched for the face's reconstruction and the film's placing, and DFT relaxed the lowest that it found, with the ceramic's lower half held and the film's outer layers rigid. There is no dipole correction. Each material's crystal and surface energy, and an insulator's band edges, were calculated once beforehand, and aren't among this design's timed runs.", "check_against_measurements": {"summary": "No measurement of wetting was found for these crystals, so the values are unchecked. On insulating oxides and halides, the same method's changes were 0.73 J/m² off, against 0.84 for predicting none.", "properties": {}}, "warnings": ["This face's ending names its highest atoms, or an ionic crystal's highest cation, which needn't make up its whole outer plane."], "caution": "Some of these results are doubtful; see the notes after them.", "work_of_adhesion_J_per_m2": 1.35, "work_to_part_J_per_m2": 1.35, "work_to_part_before_sides_relax_J_per_m2": 2.92, "work_to_part_by_PET_MAD_J_per_m2": 1.04, "contact_angle_degrees": 131, "metal_surface_energy_J_per_m2": 3.91, "ceramic_surface_energy_mean_of_both_faces_J_per_m2": 1.51, "first_layer_above_highest_ceramic_atom_angstrom": 2.28, "first_layer_to_nearest_ceramic_atom": {"W–Sr": {"least_angstrom": 3.09, "mean_angstrom": 3.3}, "W–O": {"least_angstrom": 1.93, "mean_angstrom": 2.91}, "W–V": {"least_angstrom": 4.4, "mean_angstrom": 4.95}}, "in_the_top_angstrom_of_a_cell_of_the_bare_face": "1 O and 1 Sr", "area_angstrom2": 43.7, "film_principal_strains": [0.0459, -0.0139], "angle_as_laid_between_film_shortest_in_plane_bond_and_face_shortest_repeat_degrees": 26.6, "k_mesh": [5, 3, 1], "crystals": ["SrVO₃ is indexed in Pm-3m, with a = 3.818 Å, as DFT relaxed it. It started from the Crystallography Open Database's entry 1512117, which PET-MAD relaxed first."], "structure_relaxed_by_PET_MAD": {"cell_angstrom": [[3.818, 3.818, 0.0], [-7.636, 3.818, 0.0], [0.0, 0.0, 30.09]], "elements": ["Sr", "Sr", "Sr", "O", "O", "O", "V", "V", "V", "O", "O", "O", "O", "O", "O", "Sr", "Sr", "Sr", "O", "O", "O", "V", "V", "V", "O", "O", "O", "O", "O", "O", "Sr", "Sr", "Sr", "O", "O", "O", "V", "V", "V", "O", "O", "O", "O", "O", "O", "W", "W", "W", "W", "W", "W", "W", "W", "W", "W", "W", "W", "W", "W", "W", "W", "W", "W", "W", "W", "W", "W", "W", "W"], "positions_angstrom": [[-3.816, 3.813, 14.944], [-3.756, 7.602, 15.002], [-0.063, 3.844, 14.998], [-2.075, 1.771, 15.622], [-1.905, 5.732, 15.027], [-5.572, 5.859, 15.614], [-1.911, 1.885, 13.061], [-1.911, 5.726, 13.206], [-5.726, 5.748, 13.064], [0.032, 5.707, 13.175], [-3.848, 5.744, 13.177], [-0.001, 1.908, 13.314], [-1.917, 3.77, 13.206], [-5.719, 3.863, 13.199], [1.91, 3.818, 13.248], [-3.818, 3.818, 11.182], [0.03, -0.026, 11.165], [-0.031, 3.843, 11.164], [-1.873, 1.888, 11.263], [-1.909, 5.725, 11.256], [1.873, 1.932, 11.265], [-1.909, 1.909, 9.314], [-1.909, 5.727, 9.314], [1.909, 1.909, 9.314], [-3.818, 1.909, 9.314], [-3.818, 5.727, 9.314], [-0.0, 1.909, 9.314], [-1.909, 3.818, 9.314], [-5.727, 3.818, 9.314], [1.909, 3.818, 9.314], [-3.815, 3.817, 7.322], [-7.633, 3.817, 7.322], [0.003, 3.817, 7.322], [-1.907, 1.906, 7.396], [-1.907, 5.724, 7.396], [-5.725, 5.724, 7.396], [-1.907, 1.912, 5.61], [-1.907, 5.73, 5.61], [1.911, 1.912, 5.61], [-3.812, 1.912, 5.5], [-3.812, 5.73, 5.5], [0.006, 1.912, 5.5], [-1.897, 3.811, 5.5], [-5.715, 3.811, 5.5], [1.92, 3.811, 5.5], [-0.966, 6.685, 18.044], [1.66, 5.506, 17.523], [-3.584, 7.891, 18.111], [0.949, 8.572, 18.051], [3.575, 7.366, 18.111], [-1.676, 9.76, 17.52], [-1.285, 8.241, 20.143], [1.276, 7.015, 20.144], [3.811, 5.72, 20.123], [-3.238, 6.337, 20.146], [-0.595, 5.104, 20.144], [1.904, 3.81, 20.136], [-0.961, 6.672, 22.354], [1.584, 5.4, 22.354], [-3.506, 7.945, 22.354], [0.948, 8.581, 22.354], [3.493, 7.309, 22.354], [-1.597, 9.854, 22.354], [-1.279, 8.263, 24.59], [1.266, 6.991, 24.59], [3.811, 5.718, 24.59], [-3.188, 6.354, 24.59], [-0.643, 5.082, 24.59], [1.902, 3.809, 24.59]]}, "structure_relaxed_by_DFT": {"cell_angstrom": [[3.818, 3.818, 0.0], [-7.636, 3.818, 0.0], [0.0, 0.0, 30.09]], "elements": ["Sr", "Sr", "Sr", "O", "O", "O", "V", "V", "V", "O", "O", "O", "O", "O", "O", "Sr", "Sr", "Sr", "O", "O", "O", "V", "V", "V", "O", "O", "O", "O", "O", "O", "Sr", "Sr", "Sr", "O", "O", "O", "V", "V", "V", "O", "O", "O", "O", "O", "O", "W", "W", "W", "W", "W", "W", "W", "W", "W", "W", "W", "W", "W", "W", "W", "W", "W", "W", "W", "W", "W", "W", "W", "W"], "positions_angstrom": [[-3.816, 3.821, 14.912], [-3.756, 7.619, 14.948], [-0.059, 3.839, 14.949], [-2.086, 1.812, 15.542], [-1.905, 5.73, 15.001], [-5.552, 5.843, 15.533], [-1.917, 1.892, 13.068], [-1.908, 5.729, 13.181], [-5.717, 5.748, 13.071], [0.021, 5.711, 13.147], [-3.836, 5.747, 13.148], [-0.0, 1.911, 13.268], [-1.919, 3.787, 13.169], [-5.714, 3.853, 13.17], [1.909, 3.82, 13.206], [-3.818, 3.819, 11.185], [0.024, -0.015, 11.176], [-0.022, 3.834, 11.176], [-1.875, 1.89, 11.251], [-1.908, 5.728, 11.235], [1.876, 1.93, 11.252], [-1.909, 1.909, 9.314], [-1.909, 5.727, 9.314], [1.909, 1.909, 9.314], [-3.818, 1.909, 9.314], [-3.818, 5.727, 9.314], [0.0, 1.909, 9.314], [-1.909, 3.818, 9.314], [-5.727, 3.818, 9.314], [1.909, 3.818, 9.314], [-3.815, 3.817, 7.322], [-7.633, 3.817, 7.322], [0.003, 3.817, 7.322], [-1.907, 1.906, 7.396], [-1.907, 5.724, 7.396], [-5.725, 5.724, 7.396], [-1.907, 1.912, 5.61], [-1.907, 5.73, 5.61], [1.911, 1.912, 5.61], [-3.812, 1.912, 5.5], [-3.812, 5.73, 5.5], [0.006, 1.912, 5.5], [-1.897, 3.811, 5.5], [-5.715, 3.811, 5.5], [1.92, 3.811, 5.5], [-0.971, 6.664, 17.961], [1.652, 5.506, 17.466], [-3.555, 7.907, 18.02], [0.946, 8.592, 17.973], [3.557, 7.363, 18.022], [-1.66, 9.77, 17.463], [-1.293, 8.259, 20.051], [1.274, 7.007, 20.051], [3.809, 5.723, 20.027], [-3.238, 6.342, 20.048], [-0.596, 5.111, 20.048], [1.902, 3.814, 20.058], [-0.962, 6.676, 22.256], [1.583, 5.403, 22.256], [-3.507, 7.948, 22.256], [0.947, 8.585, 22.256], [3.492, 7.312, 22.256], [-1.598, 9.857, 22.256], [-1.28, 8.267, 24.492], [1.265, 6.994, 24.492], [3.81, 5.721, 24.492], [-3.189, 6.358, 24.492], [-0.644, 5.085, 24.492], [1.901, 3.812, 24.492]]}, "notes_on_the_results": {"known_limit": "There is no Hubbard U, and no spin unless the metal is a magnet, so the oxide's metal ions at the cut face may be poorly described. ", "warnings": ["This interface has reacted: the film has pulled 2 O out of place, breaking each one's shortest bond to the ceramic. So these works are not those of an intact interface.", "The ceramic's highest atom, from which the height is taken, is one O that stands 0.49 Å higher than the top of the bare face. It needn't have risen alone."]}, "run_times": ["search of a film's placings with PET-MAD (69 atoms): 61 s on 16 vCPUs (AMD EPYC).", "r²SCAN+rVV10 relaxation of a slab, 5 runs (24 to 69 atoms): 36 to 182 s each on 16 vCPUs (AMD EPYC, Intel Xeon)."]}